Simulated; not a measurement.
{"fragment": "MoOCl2", "formula": "MoOCl2", "face": "tetragonal MoSi₂(112)", "about": "Part of a network of reactions for the thermal atomic layer deposition of MoSi2 on itself. The slab was cut from the crystal at rev-vdW-DF2's lattice (a = 3.215, c = 7.867 Å), and is 8.3 Å thick, with its lowest 57% of atoms held and Si outermost. In rev-vdW-DF2 it had the lowest surface energy of 19 endings of 9 low-index faces that aren't polar, each in its smallest cell, at chemical potentials midway between those of the film's equilibria with its two neighbouring solids. In rev-vdW-DF2's tests of this slab with Cl, CO and an adatom, a finer k-mesh than the energies' moved an energy of adsorption by up to 0.02 eV (1.8%), a wider cell (where the site was the same) by 0.03 eV (2.3%), and more held layers by 0.09 eV (7.4%), where the percentages are of those energies' mean size. Its outer atoms shift off their symmetric places, in patterns that lie within 0.02 eV a cell of one another. The film is taken to be this form of the crystal, though it may grow in another, or be amorphous.", "method": "Plane-wave PAW DFT. rev-vdW-DF2 made the structures and vibrations, from starts that learned potentials proposed, and r²SCAN+rVV10, optB88-vdW and RPBE are single points on those structures. optB88-vdW is close kin to rev-vdW-DF2, so their agreement shows little, and RPBE has no dispersion, so it binds large fragments too weakly. A star marks what is adsorbed. Each fragment is alone in its cell on a clean face, where a film that grows is crowded and rough. Energies are electronic, with no zero-point energy unless they say so. The slab is Mo24Si60, with its lowest 48 atoms held, in a cell of 1.24 nm² by 25 Å, with a dipole correction. Its k-mesh is 2×2 shifted for structures and 3×3 for energies, which are extrapolated from a Gaussian smearing of 0.2 eV. Each energy had a search for lower electronic states. rev-vdW-DF2's also tested for a magnet, and the other methods have spin only where it found one. Free molecules and solids were relaxed in rev-vdW-DF2 too, in cells and meshes of their own, and each method has one cutoff for them and the slab. Atoms count as bonded within 1.22 times the sum of their covalent radii plus 0.1 Å, and hollows of different stacking aren't told apart. Wavenumbers are with the slab held still, so by the reduced mass the stretch of a bond to one of its atoms is too low, by up to about half where that atom is much the lighter.", "search": "The learned potential PET-MAD relaxed 112 starts, which were made by docking it at random sites. It then tried 64 changes to the lowest. Another learned potential relaxed 144 more starts. DFT relaxed 4 of the proposed structures.", "known_errors": ["Against 9 binding energies of H, O and small molecules on Ru, Rh and Ir, derived from measurements, the mean absolute error was 0.33 eV (29% of the mean size) in rev-vdW-DF2, 0.49 (43%) in r²SCAN+rVV10, 0.33 (29%) in optB88-vdW and 0.29 (25%) in RPBE. In rev-vdW-DF2, all of them were too strong. RPBE's error is mostly that of NH₃ and two alkanes, which it binds too weakly or not at all. In rev-vdW-DF2, 7 differences between them of over 0.2 eV (0.61 on average) were 25% off, and 100% had the right sign. So rev-vdW-DF2 missed our pass mark (0.2 eV and 25%, with differences under 50% off and 85% right in sign). Trends between faces are barely tested. No measured case had a halogen, a precursor or a large ligand, or was on Mo or a compound.", "In all 26 whole reactions that were checked against tabulated enthalpies (of metal halides, carbonyls and RuO₄), all four methods put the way from the gaseous precursor to the film too far uphill, by a mean 1.6 to 1.9 eV a molecule (47% to 57% of the mean size). Their spread doesn't show this error, and how it's shared among the steps is unknown.", "A random 75 early fragments were searched again, about three times as hard and from another seed. In rev-vdW-DF2 that found a state over 0.1 eV lower (3% of a mean formation energy) in 6 of them, by at most 0.8 eV. The larger ones among them had had about 50 to 65 starts on PET-MAD, where later ones have 112."], "first_starts_that_became_something_else_on_PET-MAD": {"MoOCl* + Cl*": 29, "MoO* + 2 Cl*": 4, "MoCl2* + O*": 2}, "adsorption_energy_eV": {"reaction": "MoOCl2(g) → MoOCl2*", "unpaired_electrons_in_the_gas": 2, "rev-vdW-DF2": -4.08, "r²SCAN+rVV10": -4.32, "optB88-vdW": -3.98, "RPBE": -2.58, "range": "1.74 eV, 47% of their mean size (0.34 eV without RPBE)", "signs": "agree"}, "formation_energy_eV": {"reaction": "Mo(solid) + 2 HCl(g) + H2O(g) → MoOCl2* + 2 H2(g)", "rev-vdW-DF2": -3.0, "r²SCAN+rVV10": -3.35, "optB88-vdW": -3.21, "RPBE": -2.01, "range": "1.34 eV, 46% of their mean size (0.35 eV without RPBE)", "signs": "agree"}, "desorption": {"about": "Whole, by detailed balance with an ideal gas, assuming that every collision sticks with no barrier, on 15 sites a nm². It may react sooner. The adsorbate's atoms vibrate harmonically on a rigid slab, with imaginary modes and those under 50 cm⁻¹ raised to that, which understates the entropy of what is loosely bound.", "°C": [200, 300, 400], "rev-vdW-DF2_zero_point_change_on_adsorbing_eV": 0.04, "free_energy_of_adsorption_at_10_Pa_eV": {"rev-vdW-DF2": [-2.58, -2.28, -1.98], "r²SCAN+rVV10": [-2.82, -2.52, -2.22], "optB88-vdW": [-2.48, -2.18, -1.88], "RPBE": [-1.08, -0.78, -0.48]}, "log10_rate_constant_per_s": {"rev-vdW-DF2": [-23.7, -16.3, -11.1], "r²SCAN+rVV10": [-26.2, -18.4, -12.9], "optB88-vdW": [-22.6, -15.4, -10.4], "RPBE": [-7.7, -3.1, 0.1], "range": [18.5, 15.3, 13.0], "range_without_RPBE": [3.6, 3.0, 2.5]}}, "in_rev-vdW-DF2": {"bonded": "Mo to 2 Mo and 4 Si; Cl to 1 Si; O to 1 Mo and 1 Si", "bonds_to_the_slab_Å": {"Mo1–Si(s)": [2.47, 2.52, 2.54, 2.66], "Mo1–Mo(s)": [3.09, 3.15], "Cl2–Si(s)": [2.24], "O4–Si(s)": [1.66], "O4–Mo(s)": [2.31]}, "own_bonds_Å": {"Mo1–Cl2": 2.56, "Mo1–Cl3": 2.41, "Mo1–O4": 2.07}, "bader_charge_e": -1.69, "bader_charges_e": {"Mo1": 0.85, "Cl2": -0.63, "Cl3": -0.55, "O4": -1.35}, "work_function_eV": {"clean": 4.58, "with_it": 5.06}, "d_band_centre_of_the_bonded_atoms_when_clean_eV": -0.28, "largest_move_of_a_slab_atom_Å": 0.34, "wavenumbers_cm-1": "59 72 87 141 166 182 196 255 270 313 393 662", "poses_and_their_eV_above_it_on_the_structures_mesh": [["Mo to 2 Mo and 4 Si; Cl to 1 Si; O to 1 Mo and 1 Si", 0.0], ["Mo to 2 Mo and 5 Si; Cl to 1 Si (×2); O to 1 Mo and 1 Si", 0.09]], "structure_Å": "Mo1 0.00 0.00 0.77; Cl2 -1.98 0.64 2.28; Cl3 1.35 1.06 2.46; O4 1.34 -1.58 0.84; Si(s) -0.06 -0.17 -1.76; Mo(s) 2.38 -0.88 -1.09; Mo(s) -0.82 2.27 -1.17; Si(s) -1.61 -1.76 -0.41; Si(s) 1.59 1.48 -0.41; Si(s) -2.33 0.62 0.07; Si(s) 1.08 -2.92 -0.10"}, "doubts": ["Some of these results are doubtful; see the notes after them."], "notes_on_the_results": {"doubts": ["In DFT 2 of its 4 starts didn't stay whole, and the lowest of those became MoOCl* + Cl*, so this minimum may be a high and short-lived one, whose energy is no guide to how strongly the face binds it."]}, "run_times": ["a search for a fragment's poses with the learned potential PET-MAD (88 atoms): 473 s on 16 vCPUs (AMD EPYC).", "relaxations with a learned potential, and not DFT (88 atoms): 8 s on one shared H100.", "rev-vdW-DF2 relaxation of a slab, 5 runs (84 to 88 atoms): 23 to 270 s each on 16 vCPUs (AMD EPYC).", "rev-vdW-DF2 single point on a slab, with a search for lower electronic states, 4 runs (84 to 88 atoms): 16 to 297 s each on 16 vCPUs (AMD EPYC).", "r²SCAN+rVV10 single point on a slab, with a search for lower electronic states, 2 runs (84 to 88 atoms): 92 to 150 s each on 16 vCPUs (AMD EPYC).", "optB88-vdW single point on a slab, with a search for lower electronic states, 2 runs (84 to 88 atoms): 29 to 35 s each on 16 vCPUs (AMD EPYC).", "RPBE single point on a slab, with a search for lower electronic states, 2 runs (84 to 88 atoms): 33 to 41 s each on 16 vCPUs (AMD EPYC).", "rev-vdW-DF2 force constants of an adsorbate by finite differences in the DFT code (88 atoms): 327 s on 16 vCPUs (AMD EPYC)."]}